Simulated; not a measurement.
{"formula": "SmCoIn5", "space_group": "P4/mmm", "property": "electric field gradients and quadrupole couplings", "method": {"name": "r²SCAN", "program": "our DFT code", "known_error": "In our tests on 74 crystals, 83 quadrupole couplings of various elements lay typically 10% from the measured ones, and within 25% four times in five, though small ones can be far off."}, "notes": ["The gradients are for atoms at rest. Vzz is the tensor's principal value of largest size. A coupling is the size of eQVzz/h, for the isotope's tabulated quadrupole moment Q (Stone, IAEA, INDC(NDS)-0833, 2021). A site's number counts its element's sites in the structure's order.", "Spin–orbit coupling is left out, which can move the gradients at and beside In. In our tests it moved some heavy elements' by next to nothing, and Bi's in Bi₂Se₃ by over half.", "In our tests on five metals of lanthanides with 4f in the core, each relaxed in both codes, our DFT code's and VASP's gradients at atoms other than the lanthanide and Pt differed by up to a quarter, and small ones and their asymmetries by more.", "Any hyperfine field from the 4f moments of Sm is left out.", "The remaining notes are on the crystal's structure and ground state.", "Sm is calculated as trivalent, with its 4f electrons held in the core, so their moment and levels are left out. Its PAW file is pslibrary's, regenerated with an added f projector that was set by agreement with VASP.", "r²SCAN puts the magnetic metals Cr, Fe and Co too low in energy beside many of their compounds, so one that has been made can seem unstable, most of all where that element is among its competing phases."], "caution": "Some of these results are doubtful; see the notes after them.", "structure": {"cell": {"a": 4.564, "c": 7.507}, "sites": [["Sm", "1a", 0, 0, 0], ["Co", "1b", 0, 0, 0.5], ["In", "1c", 0.5, 0.5, 0], ["In", "4i", 0, 0.5, 0.3096]], "relaxed_in": "r²SCAN", "starting_structure": "a calculated one from the Open Quantum Materials Database"}, "values": {"sites": {"Sm": {"Vzz_1e21_V_per_m2": null}, "Co": {"Vzz_1e21_V_per_m2": null}, "In1": {"Vzz_1e21_V_per_m2": 10.2, "asymmetry": 0.0, "Vzz_axis": "along c", "isotope": "115In", "quadrupole_coupling_size_MHz": 190, "highest_NQR_line_MHz": 31.6}, "In2": {"Vzz_1e21_V_per_m2": 19.7, "asymmetry": 0.43, "Vzz_axis": "at right angles to c", "isotope": "115In", "quadrupole_coupling_size_MHz": 367, "highest_NQR_line_MHz": 60.3}}}, "ground_state": {"method": "r²SCAN", "program": "our DFT code", "energy_above_hull_meV_per_atom": 1, "magnetic_order_without_4f_moments": "none"}, "notes_on_the_results": {"notes": ["In 10²¹ V/m², Vzz comes out as +0.66 (asymmetry 0.00) at Sm. That isn't given as a value, since the 4f electrons are frozen as a round shell, which leaves out their own gradient.", "In 10²¹ V/m², Vzz comes out as −0.01 (asymmetry 0.00) at Co. That isn't given as a value, since it changes much with the k-points.", "By Löwdin's projections, In1's p orbital along the axis of Vzz holds 0.61 electrons, and the two across it 0.72 each on average; In2's p orbital along the axis of Vzz holds 0.52 electrons, and the two across it 0.76 each on average. These counts move charge from anions to cations, so they compare only between sites with like neighbours, and to about 0.03 electron. In our tests such counts followed large changes of a gradient, but not always those of about 10%."]}, "run_times": {"this_property": ["Our DFT code, r²SCAN single point with electric field gradients (7 atoms, 2,592 k-points): 18 s on 16 vCPUs (AMD EPYC).", "Our DFT code, r²SCAN single point with electric field gradients (7 atoms, 1,210 k-points): 21 s on 4 vCPUs (AMD EPYC).", "Our DFT code, r²SCAN single point (7 atoms, 576 k-points): 21 s on 4 vCPUs (AMD EPYC).", "Together these used 7.6 vCPU-minutes."]}}